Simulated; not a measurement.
{"property": "migration barrier, by several methods", "host": "ZnSe", "host_structure": "zinc-blende", "defect": "interstitial Cr", "charge": 2, "unpaired_electrons": 4, "definition": "The highest point of the lowest path that was found on which the guest can travel without end in at least one direction, counted from the defect's lowest form (a form is a relaxed local minimum), at a fixed charge and spin. As for diffusion in equilibrium, the path needn't pass through that form, though a guest that starts there has to get out of it first. The guest may take a host atom's site while that atom stays beside it (within 3.3 Å for the lowest form, unless the path has a lower one, and about 4.7 Å on the way, or 0.3 Å more in the larger cell). It leaves out the energy to form the defect, and any trapping at others. That path is r²SCAN's, for travel in all three dimensions. A rough first look in r²SCAN tried the charges +3, +2, +1 and 0. This one was taken as the lowest of those over part of the gap. It needn't be the stable one at a given Fermi level.", "in_every_method": "The structures are r²SCAN's, in fixed supercells on the host's r²SCAN lattice, and the other methods' values are at those. A method shares the doubts of those that it builds on. There is no zero-point, thermal or spin–orbit term, and the two functionals have no added dispersion term. The number of unpaired electrons is held. A charged cell has a uniform background, and no correction, which would nearly cancel in a barrier.", "check_against_measurements": "Only the two functionals were set against measurements of anything like this defect. The search can miss a lower form or path, which no later method would mend, and a measured barrier can include trapping or be along a harder direction.", "methods": [{"method": "r²SCAN", "program": "dft", "how": "Plane-wave PAW DFT, on the host's r²SCAN lattice, with the supercell fixed and all atoms free. Forms were relaxed from many starts and joined by climbing-image elastic bands, in r²SCAN at 420 eV, in 64 sites with 2×2×2 k-points. The search then went on from its low forms and hops in 128 sites with one mean-value k-point. In all it took 83 relaxations and 39 bands in r²SCAN. r²SCAN's barrier is from single points on the deciding structures, at 520 eV with 2×2×2 k-points. Those runs were made earlier, and aren't among the times below.", "known_error": "It missed 10 loosely measured barriers of interstitials, most in nitrides, by 0.43 eV on average (at worst 1.15 too low).", "barrier_eV": 0.66}, {"method": "HSE06", "program": "dft", "how": "r²SCAN's value, plus the change from r²SCAN to HSE06 in self-consistent single points, in 64 sites at 520 eV with 2×2×2 k-points.", "known_error": "With its own structures it did about as well as r²SCAN on those.", "barrier_eV": 0.76}, {"method": "RPA+ on r²SCAN's orbitals", "program": "dft", "how": "r²SCAN's value, plus the change from r²SCAN to exact exchange with random-phase correlation and a local short-range correction, evaluated once on r²SCAN's orbitals. That is for the whole cell of 64 sites at 500 eV, without the cores' correlation, at the one k-point (½, ½, 0).", "known_error": "It wasn't checked on this sort of defect, and was no nearer than r²SCAN to other guests' measured barriers. Another k-point moved its change by up to 0.24 eV in a test with a small gap, and by 0.03 or less in four others.", "barrier_eV": 0.74, "each_run_with_its_scf": ["74.0 minutes on 60 vCPUs, with 34 GiB", "55.7 minutes on 60 vCPUs, with 34 GiB"]}, {"method": "RPA+ on HSE06's orbitals", "program": "dft", "how": "HSE06's value, plus the change from HSE06 to exact exchange with random-phase correlation and a local short-range correction, evaluated once on HSE06's orbitals. That is for the whole cell of 64 sites at 500 eV, without the cores' correlation, at the one k-point (½, ½, 0).", "known_error": "It wasn't checked on this sort of defect, and was no nearer than r²SCAN to other guests' measured barriers. Other k-points moved its change by up to 0.05 eV in five hops in Si and Ge.", "barrier_eV": 0.75, "each_run_with_its_scf": ["92.1 minutes on 60 vCPUs, with 49 GiB", "152.8 minutes on 60 vCPUs, with 49 GiB"]}, {"method": "CCSD(T) embedded in RPA+", "program": "dft", "how": "The value in RPA+ on HSE06's orbitals, plus the change when coupled cluster with singles, doubles and perturbative triples replaces it for a region around the defect, in the same cell and at the same k-point. It keeps about 8 to 11 virtual natural orbitals for each occupied one, with an MP2 correction for more. The rest of the crystal stays in RPA+.", "known_error": "It wasn't checked on this sort of defect, and was no nearer than r²SCAN to other guests' measured barriers. A larger region or more virtual orbitals moved it by up to 0.03 eV in five simple closed-shell hops.", "why_null": "It wasn't run, since a region of whole shells, with all the nearest neighbours of the atoms that change, would have over about 33 occupied orbitals, the limit that was set for these machines' memory.", "barrier_eV": null}], "structures": {"about": "r²SCAN's places in the smaller cell, in Å, of the atoms near the change, at the minimum and then at the saddle, where like atoms are paired by nearness. The saddle needn't lie beside the minimum, so the arrows needn't show a single hop, and an atom's periodic image may be nearer to the guest than the place that is shown.", "unit_cell_ang": [[5.666, 0.0, 0.0], [0.0, 5.666, 0.0], [0.0, 0.0, 5.666]], "supercell_ang": [[0.0, -11.332, 0.0], [-11.332, 0.0, 0.0], [0.0, 0.0, -11.332]], "atoms": ["Cr 0.00 0.00 0.00 → 0.72 -0.67 0.68", "Se 2.69 0.00 0.00 → 2.91 0.04 -0.02", "Se 0.00 0.00 2.81 → -0.01 0.03 2.90", "Se 0.00 -2.84 0.00 → -0.02 -2.90 -0.02", "Zn 1.50 1.60 1.58 → 1.48 1.72 1.56", "Zn 1.50 -1.61 -1.58 → 1.42 -1.58 -1.73", "Zn -1.50 -1.60 1.58 → -1.71 -1.49 1.46", "Se -2.69 0.00 0.00 → -2.87 0.01 -0.01", "Zn -1.50 1.60 -1.58 → -1.41 1.41 -1.41", "Se 0.00 0.00 -2.81 → -0.01 0.00 -2.85", "Se 0.00 2.84 0.00 → 0.00 2.84 0.01"]}, "run_times": ["r²SCAN single point, in the DFT code, 2 runs (65 atoms): 65 to 94 s each on 16 vCPUs (AMD EPYC).", "HSE06 single point, in the DFT code, 2 runs (65 atoms): 670 to 1,078 s each on 16 vCPUs (AMD EPYC).", "RPA+ single point on r²SCAN's orbitals, in the DFT code, 2 runs (65 atoms): 3,345 to 4,442 s each on 60 vCPUs (Intel Xeon).", "RPA+ single point on HSE06's orbitals, in the DFT code, 2 runs (65 atoms): 5,526 to 9,169 s each on 60 vCPUs (Intel Xeon)."]}